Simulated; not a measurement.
{"formula": "CsAgTcF6", "space_group": "P-31c", "property": "band gap", "method": {"name": "HSE06, without phonons or spin–orbit coupling", "program": "dft", "known_error": "In our one test on a magnet of a 4d or 5d metal HSE06's gap was about 2 eV wider than the measured one, and in 44 magnetic insulators of 3d metals it missed by 0.7 eV on average."}, "notes": ["Whether the gap is direct is judged in the zone of the magnetic cell, which is twice as large as the crystal's primitive cell and folds its bands.", "Excitations within a partly filled d shell can absorb light far below this gap.", "The remaining notes are on the crystal's structure and ground state.", "r²SCAN can choose the wrong magnetic order, or give one to a crystal that really has none."], "values": {"band_gap_eV": 4.37, "gap_type": "indirect, but nearly direct", "least_direct_gap_eV": 4.4}, "structure": {"cell": {"a": 6.049, "c": 12.129}, "sites": [["Cs", "2b", 0, 0, 0], ["Ag", "2c", "1/3", "2/3", 0.25], ["Tc", "2d", "2/3", "1/3", 0.25], ["F", "12i", 0.063, 0.4072, 0.6592]], "relaxed_in": "r²SCAN", "starting_structure": "a calculated one from the Alexandria database"}, "ground_state": {"method": "r²SCAN", "program": "dft", "energy_above_hull_meV_per_atom": 24, "band_gap_eV": 2.77, "magnetic_order": "antiferromagnetic"}, "run_times": {"this_property": ["HSE06 single point with band energies (36 atoms, 8 k-points, bands at 5 k-points, spin-polarised): 98 s on 32 vCPUs (Intel Xeon)."]}}